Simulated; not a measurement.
{"step": "chd* → cyclo[CH2CHCHCHCHCH]* + H*", "covered_by": "acac*, 4 in the cell, or 2.3 a nm²", "abbreviations": {"acac": "acetylacetonate, C5H7O2", "chd": "1,3-cyclohexadiene, C6H8"}, "face": "Mo(110)", "about": "Part of a network of reactions for the thermal atomic layer deposition of Mo on itself. The slab was cut from the crystal at rev-vdW-DF2's lattice (a = 3.149 Å), and is 6.7 Å thick, with its lowest 50% of atoms held. In rev-vdW-DF2's tests of this slab with Cl, CO and an adatom, a finer k-mesh than the energies' moved an energy of adsorption by up to 0.03 eV (1.5%), a wider cell (where the site was the same) by 0.02 eV (0.8%), and more held layers by 0.02 eV (0.9%), where the percentages are of those energies' mean size. ", "method": "Plane-wave PAW DFT in our DFT code. rev-vdW-DF2 made the structures and vibrations, from starts that learned potentials proposed, and r²SCAN+rVV10, optB88-vdW and RPBE are single points on those structures. optB88-vdW is close kin to rev-vdW-DF2, so their agreement shows little. RPBE has no dispersion, so it binds large fragments too weakly, to the slab and to each other. A star marks what is adsorbed. Energies are electronic, with no zero-point energy unless they say so. PET-MAD ran with D3 dispersion. The slab is Mo100, with its lowest 50 atoms held, in a cell of 1.75 nm² by 25 Å, with a dipole correction. Its k-mesh is 2×2 shifted for structures and 3×3 for energies, which are extrapolated from a Gaussian smearing of 0.2 eV. Each energy had a search for lower electronic states. rev-vdW-DF2's also tested for a magnet, and the other methods have spin only where it found one. In a bond or a structure the slab's atoms are marked (s) and the layer's (l), and z is from the slab's highest atom under the layer alone. Atoms count as bonded within 1.22 times the sum of their covalent radii plus 0.1 Å, and hollows of different stacking aren't told apart. Wavenumbers are with the slab held still, so by the reduced mass the stretch of a bond to one of its atoms is too low, by up to about half where that atom is much the lighter. The layer is held still too, so the stretch of a heavy atom's bond to one of its light atoms can be several times too low. The layer's copies are spectators, and whatever the equation names is added to them. Every structure has that same count, which stay whole on the slab but are arranged anew, and its energy is taken against the layer alone, as its own search arranged it, which needn't be the lowest way. What is added can squeeze the spectators into the rest of a small cell, which can cost more than on a wide face at this coverage. Only a metal atom that is added, bare or in a complex, may bond to spectators, and not if one of its ligands is their like. Any other bond to one counts as another species, and so as another step. Whether such a layer would form, or last at a process's temperature, isn't tested here. Each reactant and product is at its lowest found, in a cell of its own with the whole layer.", "the_layer_alone_in_rev-vdW-DF2": {"copies_by_their_bonds": {"C to 1 Mo (×2); C to 2 Mo; O to 2 Mo (×2)": 3, "C to 2 Mo (×3); O to 2 Mo; O to 3 Mo": 1}}, "search": "The learned potential PET-MAD began 18 scans and 40 guesses with the bonds half made, tried tops in 64 further arrangements of the spectators, and refined the lowest. DFT tried 2 of its lowest paths, and a lower one may exist. Moves between sites, of the spectators too, are taken to be faster than the step.", "known_errors": ["Against 15 barriers of small molecules on Ru, Rh, Ir and NiAl, derived from measurements (three are those of functionals that match molecular beams, one of them RPBE), the mean absolute error was 0.41 eV (46% of the mean size) in rev-vdW-DF2, 0.50 (55%) in r²SCAN+rVV10, 0.35 (39%) in optB88-vdW and 0.16 (18%) in RPBE. On average rev-vdW-DF2 put the 7 from the gas 0.56 eV (77%) too low, the 5 splittings on the surface 0.29 eV (31%) too low and the 3 recombinations 0.28 eV (22%) too high. In rev-vdW-DF2, 29 differences between them of over 0.2 eV (0.87 on average) were 58% off, and 86% had the right sign. So rev-vdW-DF2 missed our pass mark (0.2 eV and 25%, with differences under 50% off and 85% right in sign). RPBE met it. Trends between faces are barely tested. No measured case had a halogen, a precursor or a large ligand, or was on Mo or a silicide.", "That check is of clean faces. Among spectators only two values were checked, water's binding among O on Ru and CO's barrier to burning among O on Rh (with 0.44 of a layer, against the measured 0.5), and the mean absolute error was 0.18 eV (20% of the mean size) in rev-vdW-DF2, 0.33 (37%) in r²SCAN+rVV10, 0.18 (21%) in optB88-vdW and 0.27 (30%) in RPBE. These are too few for a pass.", "A lower arrangement may exist. A fragment that is no step's reactant has seldom had such a start.", "Of 161 random states and tops on covered faces, a search twice as long from another seed found one lower by over 0.1 eV for 29 (18%), by 1.12 eV at most, and only a higher one for 25. It found one for 1 of the 2 that had none.", "In 14 random cases with no spin in the narrower cells, VASP's r²SCAN+rVV10 gave the saddles' heights over their two ends within 0.008 eV of this program's on average (1.0% of their mean size), and 0.04 eV at worst."], "outcome": "The top is a saddle that was converged on DFT's forces, with a negative curvature along its mode. DFT relaxations from its two sides gave the structures before and after it. Those could stop at 0.05 eV/Å, so either may be a shelf and no true minimum.", "top_above_the_reactants_eV": {"covered": {"rev-vdW-DF2": 0.24, "r²SCAN+rVV10": 0.34, "optB88-vdW": 0.28, "RPBE": 0.38, "range": "0.14 eV, 45% of their mean size (0.10 eV without RPBE)"}, "clean": {"rev-vdW-DF2": 0.24, "r²SCAN+rVV10": 0.27, "optB88-vdW": 0.27, "RPBE": 0.29}}, "top_above_the_free_molecule_eV": {"covered": {"rev-vdW-DF2": -1.27, "r²SCAN+rVV10": -1.61, "optB88-vdW": -1.02, "RPBE": 1.27, "range": "2.88 eV, 223% of their mean size (0.59 eV without RPBE)", "signs": "differ, but only by RPBE's"}, "clean": {"rev-vdW-DF2": -2.43, "r²SCAN+rVV10": -2.77, "optB88-vdW": -2.18, "RPBE": -0.71}}, "rise_of_the_top_from_the_clean_face_eV": {"rev-vdW-DF2": 1.16, "r²SCAN+rVV10": 1.16, "optB88-vdW": 1.15, "RPBE": 1.98, "range": "0.83 eV, 61% of their mean size (0.01 eV without RPBE)", "signs": "agree"}, "rates": {"about": "By transition-state theory, at kT/h over the highest in free energy of the top and the two sides, with no tunnelling, diffusion or count of equivalent paths. Where two fragments meet, a constant is per site, and is to be multiplied by both coverages. The adsorbate's atoms vibrate harmonically on a rigid slab, with imaginary modes and those under 50 cm⁻¹ raised to that, which understates the entropy of what is loosely bound. They leave out the layer's own vibrations and the entropy of its arrangements. The products apart have no energy here, so no rise to them is counted.", "°C": [200, 300, 400], "forward": {"rev-vdW-DF2_zero_point_change_to_the_top_eV": -0.15, "rev-vdW-DF2_prefactor_over_the_top_at_300_°C_per_s": "4.8e+12", "log10_rate_constant_per_s": {"rev-vdW-DF2": [11.7, 11.9, 12.1], "r²SCAN+rVV10": [10.6, 11.0, 11.3], "optB88-vdW": [11.2, 11.6, 11.8], "RPBE": [10.2, 10.7, 11.0], "range": [1.5, 1.2, 1.1], "range_without_RPBE": [1.1, 0.9, 0.8]}}, "from_the_gas": {"about": "Of an ideal gas that is trapped at every collision, and then either leaves or takes this step, on 15 sites a nm². It assumes a free way to where the path begins, which may be a ready hole in the layer, so the real chance may be orders of magnitude lower.", "collisions_per_site_and_s_at_10_Pa": [9000.0, 8200.0, 7600.0], "log10_chance_per_collision_if_the_way_in_is_free": {"rev-vdW-DF2": [0.0, 0.0, 0.0], "r²SCAN+rVV10": [0.0, 0.0, 0.0], "optB88-vdW": [0.0, 0.0, 0.0], "RPBE": [-17.7, -15.5, -13.9], "range": [17.7, 15.5, 13.9], "range_without_RPBE": [0.0, 0.0, 0.0]}}}, "in_rev-vdW-DF2": {"apart": {"chd*": "C to 1 Mo (×2); C to 3 Mo; H to 1 Mo; C to 2 Mo", "H*": "H to 3 Mo"}, "along_the_path": {"before": {"eV_against_the_top_on_the_structures_mesh": -0.23, "parting_C7–H8_Å": 1.17, "bonded": "C to 3 Mo; C to 1 Mo (×3); C to 2 Mo; H to 1 Mo"}, "top": {"eV_against_the_top_on_the_structures_mesh": 0.0, "parting_C7–H8_Å": 1.56, "bonded": "C to 3 Mo; C to 1 Mo (×3); C to 2 Mo; H to 1 Mo"}, "after": {"eV_against_the_top_on_the_structures_mesh": -0.24, "parting_C7–H8_Å": 2.24, "bonded": "C to 3 Mo; C to 1 Mo (×3); C to 2 Mo; H to 3 Mo"}}, "at_the_top": {"bonds_to_the_slab_Å": {"C1–Mo(s)": [2.53, 2.67, 2.67], "C3–Mo(s)": [2.18], "C5–Mo(s)": [2.45, 2.45], "C7–Mo(s)": [2.32], "H8–Mo(s)": [1.78], "C13–Mo(s)": [2.23]}, "own_bonds_Å": {"C1–C3": 1.46, "C3–C5": 1.46, "C5–C7": 1.48, "C7–C10": 1.51, "C1–C13": 1.47, "C10–C13": 1.52}, "bader_charge_e": -1.07, "bader_charges_e": {"C1": -0.25, "C3": -0.21, "C5": -0.27, "C7": -0.13, "C10": 0.06, "C13": -0.23}, "work_function_eV": {"the_layer_alone": 3.74, "with_it": 3.57}, "wavenumbers_cm-1": "873i 122 156 198 231 271 287 409 450 490 518 547 592 662 735 782 826 866 905 922 937 998 1040 1080 1086 1102 1160 1211 1245 1298 1313 1316 1327 1422 1761 2793 2810 2982 2994 2998 3053 3085", "to_the_nearest_spectators_Å": ["H2–O(l) 2.07", "H4–H(l) 2.18", "H14–H(l) 2.18"], "structure_Å": "C1 0.00 0.00 2.00; H2 -0.77 0.68 2.36; C3 -0.31 -1.42 2.12; H4 -1.16 -1.74 2.73; C5 0.80 -2.34 1.88; H6 0.59 -3.41 2.10; C7 2.17 -1.91 2.26; H8 3.36 -2.01 1.26; H9 2.72 -2.68 2.82; C10 2.28 -0.53 2.87; H11 3.32 -0.19 2.87; H12 1.96 -0.60 3.94; C13 1.39 0.46 2.14; H14 1.49 1.48 2.51; Mo(s) -0.55 -1.64 -0.04; Mo(s) -1.38 0.97 -0.06; Mo(s) 1.23 0.84 -0.05; Mo(s) 2.18 -1.71 -0.05; O(l) -2.03 2.13 1.57; H(l) -1.58 -3.79 3.36; H(l) 0.01 3.04 2.89"}}, "notes": ["Some of the clean face's values are from a cell of another width.", "In RPBE the reactant lies above the free molecule at this structure, so barriers and rates from that state mean little there."], "doubts": ["The barrier to getting through the layer from the gas has no estimate here, and may be what limits this step."], "run_times": ["a search for a fragment's layers with the learned potential PET-MAD (212 atoms): 4,289 s on 16 vCPUs (AMD EPYC).", "anneals by molecular dynamics, and relaxations with a learned potential, and not DFT (156 atoms): 136 s on one shared H100.", "relaxations with a learned potential, and not DFT (156 atoms): 3 s on one shared H100.", "rev-vdW-DF2 relaxation of a slab in our DFT code, 4 runs (156 atoms): 498 to 811 s each on 16 vCPUs (AMD EPYC).", "a run of our DFT code that needed more memory, 3 runs (156 to 170 atoms): 304 to 492 s each on 16 vCPUs (AMD EPYC, Intel Xeon).", "rev-vdW-DF2 single point on a slab in our DFT code, with a search for lower electronic states, 3 runs (156 to 170 atoms): 426 to 897 s each on 32 vCPUs (AMD EPYC, Intel Xeon).", "a search for a fragment's poses with the learned potential PET-MAD (114 atoms): 567 s on 16 vCPUs (AMD EPYC).", "a search for a step's saddles with the learned potential PET-MAD, 2 runs (114 to 170 atoms): 811 to 2,084 s each on 16 vCPUs (AMD EPYC, Intel Xeon).", "a search for a fragment's poses among spectators with the learned potential PET-MAD (170 atoms): 977 s on 16 vCPUs (AMD EPYC).", "rev-vdW-DF2 search for a saddle and its ends in our DFT code, with the learned potential PET-MAD choosing the steps (170 atoms): 6,546 s on 16 vCPUs (AMD EPYC).", "r²SCAN+rVV10 single point on a slab in our DFT code, with a search for lower electronic states, 2 runs (156 to 170 atoms): 326 to 420 s each on 16 vCPUs (AMD EPYC).", "optB88-vdW single point on a slab in our DFT code, with a search for lower electronic states, 2 runs (156 to 170 atoms): 179 to 396 s each on 16 vCPUs (AMD EPYC, Intel Xeon).", "RPBE single point on a slab in our DFT code, with a search for lower electronic states, 2 runs (156 to 170 atoms): 149 to 196 s each on 16 vCPUs (AMD EPYC, Intel Xeon).", "rev-vdW-DF2 single point on a slab in our DFT code, with a search for lower electronic states (156 atoms): 78 s on 16 vCPUs (AMD EPYC).", "rev-vdW-DF2 force constants of an adsorbate by finite differences in our DFT code, 3 runs (170 atoms): 1,091 to 1,883 s each on 16 vCPUs (AMD EPYC)."]}